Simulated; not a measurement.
{"formula": "YNi2SbO6", "space_group": "R3", "property": "magnetic ordering temperature, exchange couplings and magnons", "method": {"name": "r²SCAN linear response, with a classical Monte Carlo", "program": "The DFT code and UppASD 6.0.2"}, "notes": ["The spins are turned slightly, with all the electrons free to relax, and the energy is mapped on E = −Σ J e·e over pairs of unit vectors, so a positive J favours parallel spins.", "The response leaves out the U with which the crystal was relaxed.", "The Curie–Weiss temperature is much rougher than an ordering temperature, and can have the wrong sign where couplings compete.", "A coupling's neighbours are the number of such pairs that an atom of its first site has, on average.", "With the same couplings, quantum spins S would have mean-field and Curie–Weiss temperatures (S + 1)/S times as large as these classical ones.", "An element's sites are numbered as they come in the structure.", "The values leave out spin–orbit coupling.", "The remaining notes are on the crystal's structure and ground state.", "In our tests on oxides of divalent Mn or Ni, the gap in r²SCAN with a U was mostly too narrow, by up to 1.8 eV.", "r²SCAN+U can choose the wrong magnetic order, or give one to a crystal that really has none."], "structure": {"cell": {"a": 5.279, "c": 14.329}, "sites": [["Y", "3a", 0, 0, 0], ["Ni", "3a", 0, 0, 0.2065], ["Ni", "3a", 0, 0, 0.7131], ["Sb", "3a", 0, 0, 0.5122], ["O", "9b", 0.0075, 0.3516, 0.7807], ["O", "9b", 0.0625, 0.6958, 0.2723]], "relaxed_in": "r²SCAN+U (U = 2.4 eV on Ni)", "starting_structure": "a calculated one from the Alexandria database"}, "values": {"curie_temperature_K": 97, "mean_field_temperature_K": 147, "curie_weiss_temperature_K": -153, "model_keeps_the_order": true, "magnon_bandwidth_meV": 40, "mean_spins_with_what_they_induce_μB": {"Ni1": 1.94, "Ni2": 1.94}, "chief_couplings": [{"pair": "Ni1–Ni2", "distance_Å": 3.81, "neighbours": 3, "spins": "opposed", "J_meV": -2.2}, {"pair": "Ni1–Ni2", "distance_Å": 3.93, "neighbours": 3, "spins": "opposed", "J_meV": -10.5}, {"pair": "Ni2–Ni2", "distance_Å": 5.67, "neighbours": 6, "spins": "parallel", "J_meV": -0.36}]}, "ground_state": {"method": "r²SCAN+U", "program": "dft", "energy_above_hull_meV_per_atom": 39, "magnetic_order": "ferrimagnetic"}, "notes_on_the_results": {"notes": ["In this calculation it is an insulator.", "All of one atom's couplings add up to: Ni1 +38.6, Ni2 +37.6 meV. In such a sum each counts as positive where it favours this order. The model fades them out between 7 and 14 Å, and each sum is of the faded ones, though the chief couplings are given whole. In the model, parallel spins lie 39 meV per spin above this order, with the structure held.", "In the model this order is stable against every small turn, so no spiral, canting or other order lies lower.", "The magnons are from linear spin-wave theory without anisotropy, and long waves travel at 14 km/s in the fastest direction and 11 in the slowest.", "The response is on a k-mesh of 196 points, with a smearing of 0.05 eV.", "For Cr, Mn, Fe and Ni, r²SCAN's couplings are usually too strong (judging by Alaei et al., arXiv:2504.15764). Classical spins order too low, which partly hides that in the temperature.", "The remaining notes are on the crystal's structure and ground state.", "Its opposed Ni moments are equal, as in an antiferromagnet, and it counts as ferrimagnetic only because no symmetry relates their sites."]}, "run_times": {"this_property": ["r²SCAN single point (10 atoms, 5×5×5 k-mesh, spin-polarised, light settings): 16 s on 4 vCPUs (AMD EPYC).", "r²SCAN single point with exchange couplings (10 atoms, 196 k-points, spin-polarised): 3.0 min on 4 vCPUs (Intel Xeon).", "UppASD, classical Heisenberg Monte Carlo temperature scan with the model's ground state and spin waves (2 spins and 200 couplings per cell, supercells of some thousands of spins): 2.2 min on 2 vCPUs (Intel Xeon).", "Together these used 17 vCPU-minutes."]}}